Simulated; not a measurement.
{"property": "how strain changes a point defect's energies", "host": "rock-salt TiN", "formula": "TiN", "defect": "W on a site of Ti", "symbol": "W_Ti", "method": "Plane-wave PAW DFT, in a supercell of 128 sites with 6×6×6 k-points, Methfessel–Paxton smearing of 0.2 eV and the defect's own symmetry, at 0 K and without vibrations, dispersion or spin–orbit coupling. It started on that site and was rattled and relaxed, and no other site was searched. PBEsol relaxed the atoms to 0.005 eV/Å without strain, and to 0.01 at each strain of the series. r²SCAN and RPBE each moved the atoms again, without strain. Each method has its own lattice and elastic constants, and its cutoff's middle is 510 eV in PBEsol, 570 eV in r²SCAN and 510 eV in RPBE. Each relaxed cell was searched for lower electronic states of that symmetry. A strained one starts from the unstrained structure and magnetic order, so another form may come lower under strain. Dipoles come from the stress less the perfect supercell's, averaged over the defect's own symmetry.", "known_error": "On about 4×4×4 k-points the main method (PBEsol, or RPBE in Fe, Co and Ni) missed 63 measured volumes of solutes and vacancies in elemental metals by just over 25% of their mean size on average, with every clear sign right, which narrowly fails a mark that was set beforehand. It was worst in iron and for both vacancies that were checked, whose contractions came out about twice the measured ones. No compound was checked. The series' departures from straight lines depend on the k-mesh, and are unsure.", "definitions": "Strain and stress are positive in tension. The conventional cell's a lies along x and its b in the plane of x and y, and tensors are listed as xx, yy, zz, yz, xz and xy. The elastic dipole is minus the formation energy's slope in the strain, with the atoms' chemical potentials fixed. The relaxation volume is that energy's slope in the pressure, where 1 Å³ is 6.24 meV/GPa. It's the crystal's change of volume at a fixed number of sites. An atom's listed neighbours are only its nearest, and may leave out bonds that are over about a tenth longer. Under biaxial strain the crystal is a film on the named plane with a free face, and under uniaxial stress a bar along the named direction with free sides, both by linear elasticity.", "notes": [], "host_crystal": {"space_group": "Fm-3m", "a_b_c_Å": {"PBEsol": [4.204, 4.204, 4.204], "r²SCAN": [4.232, 4.232, 4.232], "RPBE": [4.274, 4.274, 4.274]}, "volume_per_atom_Å3": {"PBEsol": 9.29, "r²SCAN": 9.47, "RPBE": 9.76}, "bulk_modulus_GPa": {"PBEsol": 301, "r²SCAN": 296, "RPBE": 262}, "elastic_constants_in_PBEsol_GPa": {"C11": 644, "C12": 129, "C44": 173}}, "structure_in_PBEsol": {"point_group_within_0.04_Å": "m-3m", "in_words": "One W has 6 N at 2.13 Å, and lies on a site of Ti, which in the perfect crystal has 6 neighbours at a mean 2.10 Å.", "nearest_atoms_Å": ["W 0.00 0.00 0.00", "N 2.13 0.00 0.00", "N 0.00 0.00 2.13", "N 0.00 2.13 0.00", "N -2.13 0.00 0.00", "N 0.00 0.00 -2.13", "N 0.00 -2.13 0.00"]}, "Bader_charges_and_volumes_in_PBEsol": "W +1.69 e and 11.4 Å³; the perfect host's N -1.73 e and 10.8 Å³; the perfect host's Ti +1.73 e and 7.8 Å³", "elastic_dipole_eV": {"PBEsol": [2.2, 2.2, 2.2, 0.0, 0.0, 0.0], "r²SCAN": [2.0, 2.0, 2.0, 0.0, 0.0, 0.0], "RPBE": [1.8, 1.8, 1.8, 0.0, 0.0, 0.0]}, "relaxation_volume_Å3": {"PBEsol": 1.2, "r²SCAN": 1.1, "RPBE": 1.1}, "slopes_of_the_formation_energy": {"meV_per_%_of_biaxial_strain": {"(0 0 1)": {"PBEsol": -36, "r²SCAN": -31, "RPBE": -27}}, "meV_per_%_of_strain_under_uniaxial_stress": {"[1 0 0]": {"PBEsol": -15, "r²SCAN": -13, "RPBE": -11}}}, "agreement_of_the_methods": "Each of the defect's volumes and slopes has 3 methods. Of the 3 that aren't close to zero, they agree on every sign, and their range is a median 24% of the largest size.", "series_in_PBEsol": {"hydrostatic_pressure": {"volume_change_%": [-1.5, 0.0, 1.5], "pressure_GPa": [4.67, 0.0, -4.36], "defect": {"change_in_formation_energy_meV": [36, 0, -31], "mean_distance_from_W_to_its_6_nearest_N_Å": [2.121, 2.13, 2.139]}}, "biaxial_strain_on_(0 0 1)": {"strain_%": [-2.0, -1.0, 0.0, 1.0, 2.0], "stress_GPa": [-16.43, -7.69, 0.0, 6.76, 12.67], "volume_change_per_unit_strain": 1.6, "defect": {"change_in_formation_energy_meV": [95, 42, 0, -31, -55], "mean_distance_from_W_to_its_6_nearest_N_Å": [2.111, 2.121, 2.13, 2.139, 2.148]}}, "uniaxial_stress_along_[1 0 0]": {"strain_%": [-1.0, 0.0, 1.0], "stress_GPa": [-6.35, 0.0, 5.67], "volume_change_per_unit_strain": 0.67, "defect": {"change_in_formation_energy_meV": [17, 0, -12], "mean_distance_from_W_to_its_6_nearest_N_Å": [2.126, 2.13, 2.134]}}}, "run_times": ["PBEsol relaxation, in the DFT code (128 atoms): 59 s on 32 vCPUs (Intel Xeon).", "PBEsol relaxation and search for lower states of the perfect supercell, in the DFT code (128 atoms): 64 s on 32 vCPUs (AMD EPYC).", "PBEsol relaxation and search for lower states, in the DFT code, in which at least one calculation stopped for want of memory (128 atoms): 549 s on 32 vCPUs (AMD EPYC).", "PBEsol relaxation and search for lower states, in the DFT code (128 atoms): 1,061 s on 32 vCPUs (Intel Xeon).", "PBEsol relaxations and searches for lower states under strain of the perfect supercell, in the DFT code, 3 runs (128 atoms): 137 to 483 s each on 32 vCPUs (AMD EPYC).", "PBEsol relaxations and searches for lower states under strain, in the DFT code, in which at least one calculation stopped for want of memory, 3 runs (128 atoms): 458 to 2,153 s each on 32 vCPUs (AMD EPYC, Intel Xeon).", "PBEsol relaxations and searches for lower states under strain, in the DFT code, 3 runs (128 atoms): 3,139 to 7,731 s each on 32 vCPUs (Intel Xeon).", "r²SCAN relaxation and search for lower states of the perfect supercell, in the DFT code (128 atoms): 95 s on 32 vCPUs (AMD EPYC).", "r²SCAN relaxation and search for lower states, in the DFT code (128 atoms): 250 s on 32 vCPUs (AMD EPYC).", "RPBE relaxation and search for lower states of the perfect supercell, in the DFT code (128 atoms): 60 s on 32 vCPUs (AMD EPYC).", "RPBE relaxation and search for lower states, in the DFT code (128 atoms): 180 s on 32 vCPUs (AMD EPYC)."]}